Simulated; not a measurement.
{"formula": "Sr3CuFe2O9", "space_group": "P-3m1", "property": "optical response and colour of a metal", "method": {"name": "r²SCAN+U (U = 3 eV on Cu and 2.5 eV on Fe)", "program": "dft", "known_error": "In our tests on 21 metals, its reflectance near 633 nm missed the measured one by 4 percentage points in the median, but by 19 to 28 in copper, TiN and AuAl₂, and in an earlier test by 38 in VN."}, "notes": ["The spectrum is that of independent particles, without local fields or spin–orbit coupling. The free electrons' damping isn't calculated, but taken as 0.1 eV. The transitions between bands are smeared by 0.1 eV, and their lifetimes, which would smooth peaks and dips, are left out.", "A reflectance is a flat surface's at normal incidence, and the colour is that of its mirror reflection in daylight. They and ε are means over polarisations. The film is free-standing and has that mean ε, and the sunlight is AM1.5G. The sphere is far smaller than the wavelength, and a value for a range is a mean over photon energy. The dip is the lowest clear local minimum from 390 to 750 nm, and its place is only rough.", "These are the figures of the magnetic order that is given, and can change much with that order. The plasma energy and colour can be far off if the moments are false.", "The lowest plasmon is taken as the first energy at which ε₁ rises through zero with an ε₂ under 2, or under 5 if that zero is sharp. The strongest peak of energy loss can lie far higher.", "The remaining notes are on the crystal's structure and ground state.", "r²SCAN+U can choose the wrong magnetic order, or give one to a crystal that really has none."], "caution": "The crystal's structure or ground state is in some doubt; see the notes after the results.", "structure": {"cell": {"a": 5.442, "c": 6.677}, "sites": [["Sr", "1a", 0, 0, 0], ["Sr", "2d", "1/3", "2/3", 0.336], ["Cu", "1b", 0, 0, 0.5], ["Fe", "2d", "1/3", "2/3", 0.8298], ["O", "3e", 0.5, 0, 0], ["O", "6i", 0.1707, 0.8293, 0.6735]], "relaxed_in": "r²SCAN+U (U = 3 eV on Cu and 2.5 eV on Fe)", "starting_structure": "a calculated one from the Alexandria database"}, "values": {"unscreened_plasma_energy_of_free_electrons_eV": 3.52, "polarisation_of_plasmon_and_onset": "none, as they are those of the mean ε", "lowest_plasmon_eV": 4.64, "interband_onset_eV": null, "width_of_clear_window_above_plasmon_eV": 0.0, "reflectance_percent": {"450 nm": 23, "550 nm": 19, "633 nm": 23, "650 nm": 24}, "permittivity_at_633_nm": {"ε1": 1.2, "ε2": 4.0}, "dip_in_reflectance": {"wavelength_nm": 550, "reflectance_percent": 19}, "interband_ε2": {"0.5 eV": 13, "0.75 eV": 7.5, "1 eV": 6.6, "1.25 eV": 6.9, "1.5 eV": 5.1, "2 eV": 3.8, "3 eV": 6.3, "5 eV": 1.7}, "colour_CIELAB": {"L*": 52, "a*": 5, "b*": -5, "C*": 7}, "sunlight_absorbed_by_an_opaque_piece_percent": 60, "daylight_through_a_10_nm_film_percent": 66, "width_of_hyperbolic_range_eV": 0.0, "absorption_of_a_small_sphere_in_water_um2_per_um3": {"400 to 700 nm": 20, "700 to 1350 nm": 21}, "mean_interband_ε2_from_800_to_2500_nm": 7.2}, "ground_state": {"method": "r²SCAN+U", "program": "dft", "energy_above_hull_meV_per_atom": 57, "magnetic_order": "ferrimagnetic"}, "notes_on_the_results": {"notes": ["The mean ε₁ first rises through zero at 1.77 eV, but with an ε₂ of 4.4 that is too damped to count as a plasmon. With such a loss a zero counts only if its width is under a fifth of its energy, and this one's width is 1.41 eV. The lowest zero that is sharp, or has little loss, is the plasmon at 4.64 eV. By axis, the lowest plasmons are: 4.67 eV (a zero at 1.75 eV is too damped) across c and 4.60 eV (a zero at 1.78 eV is too damped) along c.", "Up to 8 eV, the mean ε₂ of the transitions between bands has local peaks of 8.1 at 3.3 eV and 1.0 at 6.9 eV. It is already over 1 at 0.3 eV, the lowest energy that is looked at, so no onset is given. It is over 1 at the plasmon, so no clear window, in which it would stay under 1, opens there.", "Between 0.5 and 5 eV, a small sphere of it in water absorbs with its most prominent peak at 4.37 eV, where its cross-section for each volume is 83 μm² per μm³ and ε is −0.75 + 2.9i. The sphere's plasmon needs ε₁ near −3.5 and a small ε₂.", "From 4.86 eV to 5.08 eV, ε₁ is negative for one polarisation and positive for another. But to count as hyperbolic it has to be larger in size than ε₂ in both, and no such range is 0.05 eV wide. Within that stretch it comes nearest at 4.99 eV, where ε is −0.06 + 1.7i across c and 0.07 + 1.8i along c.", "The remaining notes are on the crystal's structure and ground state.", "Against the structure on which the magnetic orders were first compared, the lowest one's relaxation strains the crystal by up to 1.8% and shifts atoms by up to 0.10 Å.", "The crystal comes out as a metal with its U, which suits insulators: a U favours moments, and an order of charges or orbitals that would open a gap can be missed."]}, "run_times": {"this_property": ["r²SCAN+U single point with independent-particle optics (15 atoms, 576 k-points, 288-point k-mesh for the optics, 153 bands, k·p interpolation between the k-points, spin-polarised): 2.2 min on 16 vCPUs (AMD EPYC)."]}}